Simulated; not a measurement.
{"formula": "NaBa2CuO4", "space_group": "P4/mmm", "property": "relaxed structure and formation energy", "method": {"name": "r²SCAN", "program": "dft", "known_error": "On oxides and halides in our tests, it missed measured formation enthalpies by 0.07 eV per atom and volumes by 1% on average. Its competing phases and elements may have used any of our builds. Put on one zero, their energies agreed within 0.13 meV per atom in nine of ten, but about one magnetic run in fifty ended in another state."}, "notes": ["A learned potential took the relaxation's first steps, and DFT finished it. No distortion of lower symmetry was looked for, except any that an order of spins or orbitals brings, so the crystal may be unstable against one.", "The hull is built from a list of measured and predicted phases of these elements, in the same method. Most of those were relaxed by a learned potential and then loosely by DFT, which in a few left the potential's cell as it was.", "In our tests the cohesive energies of 22 transition metals missed by 0.4 eV per atom on average, and a compound carries its elements' errors in proportion.", "The formation energy is relative to bcc Na, bcc Ba, fcc Cu and O₂ molecules.", "In our tests on oxides and fluorides of Cu or Ag that is beyond divalent, the gap in r²SCAN was typically 45 to 65% narrower than HSE06's, which may itself be too wide."], "structure": {"cell": {"a": 5.874, "c": 3.694}, "sites": [["Na", "1a", 0, 0, 0], ["Ba", "2e", 0, 0.5, 0.5], ["Cu", "1c", 0.5, 0.5, 0], ["O", "4j", 0.275, 0.275, 0]], "relaxed_in": "r²SCAN", "before_relaxation": {"source": "a calculated one, made by putting other elements into a structure from the Materials Project or the Crystallography Open Database and relaxing it with the learned potential PET-OMat", "space_group": "P4/mmm", "cell": {"a": 5.962, "c": 3.739}, "sites": [["Na", "1a", 0, 0, 0], ["Ba", "2e", 0, 0.5, 0.5], ["Cu", "1c", 0.5, 0.5, 0], ["O", "4j", 0.2747, 0.2747, 0]]}}, "values": {"formation_energy_eV_per_atom": -1.986, "energy_above_hull_meV_per_atom": 28, "cohesive_energy_eV_per_atom": 4.54, "band_gap_eV": 0.91, "gap_is_direct": false, "least_direct_gap_eV": 1.18, "density_g_per_cm3": 5.54, "volume_Å3_per_atom": 15.93, "magnetic_order": "none", "dimensions_of_bonding": 3, "is_polar": false, "nearest_neighbours_Å": {"Cu–O": 1.87, "Na–O": 2.28, "Ba–O": 2.79}, "neighbours": {"Na": "4 O at 2.28 Å [NaO₄ square]", "Ba": "8 O at 2.79 Å [distorted BaO₈ cube]", "Cu": "4 O at 1.87 Å [CuO₄ square]", "O": "1 Cu at 1.87 Å, 1 Na at 2.28 Å and 4 Ba at 2.79 Å"}, "shortest_distances_of_other_pairs_Å": {"Na–Ba": 3.47, "Ba–Cu": 3.47, "Na–Na": 3.69, "Ba–Ba": 3.69, "Cu–Cu": 3.69}, "lowest_mixture_of_other_formulas": [{"formula": "Ba4Cu2O7", "space_group": "P2_1/c", "share_of_atoms": 0.542, "formation_energy_eV_per_atom": -2.115, "structure_is_by_analogy": true}, {"formula": "Na3CuO3", "space_group": "Cmce", "share_of_atoms": 0.292, "formation_energy_eV_per_atom": -1.306, "structure_is_from": "the Materials Project"}, {"formula": "BaO", "space_group": "Fm-3m", "share_of_atoms": 0.167, "formation_energy_eV_per_atom": -2.759, "structure_is_from": "the Materials Project"}], "energy_above_that_mixture_meV_per_atom": 0}, "notes_on_the_results": {"notes": ["Through its 4 O, Na shares edges with 8 Ba, and corners with 4 Cu. Through its 8 O, Ba shares faces with 2 Ba, edges with 4 Na, 4 Ba and 4 Cu, and corners with 8 Ba. Through its 4 O, Cu shares edges with 8 Ba, and corners with 4 Na.", "The crystal lies 28 meV per atom above another structure of this formula, one from our own calculations in space group I4/mmm. That structure has a formation energy of −2.014 eV per atom and 16.0 Å³ per atom, and is listed with 8 atoms in its primitive cell. On its own mesh of k-points, that structure's gap is 1.1 eV in r²SCAN.", "No lower state came from starting with parallel or opposed spins.", "The band gap is indirect, from Z to M. The least direct gap lies at M."]}, "run_times": {"relaxation_and_ground_state": ["The learned potential PET-MAD, first guess at the structure, which DFT may not use (8 atoms): 9 s on 4 vCPUs (AMD EPYC).", "r²SCAN single point, 6 runs: from 5 s (8 atoms, 90 k-points, light settings) to 10 s (16 atoms, 54 k-points, spin-polarised, light settings) on 4 vCPUs, summing to 47 s.", "r²SCAN relaxation (8 atoms, 144 k-points, 4 steps): 10 s on 4 vCPUs (AMD EPYC).", "r²SCAN single point with band energies, 2 runs (8 atoms, 180 k-points): 8 s (bands at 119 k-points) and 10 s (bands at 19 k-points) on 4 vCPUs.", "Together these used 5.6 vCPU-minutes."]}}